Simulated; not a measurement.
{"formula": "SrCaInAl", "space_group": "F-43m", "property": "Bader charges", "method": {"name": "r²SCAN, with Bader's analysis of the density", "program": "our DFT code", "known_error": "In our tests on over 100 crystals, our DFT code's and VASP's mean charges of an element differed by 0.01 e in the median, and by about 0.3 e at most, in perchlorates, where our DFT code's match a calculation with all the electrons."}, "notes": ["A Bader charge is not an oxidation state: in a salt it's usually smaller, and in an alloy it also counts how the atoms share the space.", "Our own script averages the atoms' charges, and gives any maximum of the density on a bond between two like atoms of a non-metal or metalloid to those atoms.", "Electrons between the atoms, as in an electride, count as an atom's unless the density has a maximum there."], "structure": {"cell": {"a": 7.789}, "sites": [["Sr", "4a", 0, 0, 0], ["Ca", "4b", 0.5, 0.5, 0.5], ["In", "4c", 0.25, 0.25, 0.25], ["Al", "4d", 0.75, 0.75, 0.75]], "relaxed_in": "r²SCAN", "starting_structure": "a calculated one from the Alexandria database"}, "values": {"mean_charges_e": {"Sr": 1.24, "Ca": 1.31, "In": -1.31, "Al": -1.24}, "mean_basin_volumes_Å3": {"Sr": 20.7, "Ca": 16.1, "In": 41.9, "Al": 39.4}}, "ground_state": {"method": "r²SCAN", "program": "our DFT code", "energy_above_hull_meV_per_atom": 105, "magnetic_order": "none"}, "run_times": {"this_property": ["Our DFT code, r²SCAN single point with Bader charges (4 atoms, 12×12×12 k-mesh): 15 s on 4 vCPUs (Intel Xeon)."]}}